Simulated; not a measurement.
{"formula": "Y3Mg3AuAl2", "space_group": "P-62m", "property": "Bader charges", "method": {"name": "r²SCAN, with Bader's analysis of the density", "program": "our DFT code", "known_error": "In our tests on over 100 crystals, our DFT code's and VASP's mean charges of an element differed by 0.01 e in the median, and by about 0.3 e at most, in perchlorates, where our DFT code's match a calculation with all the electrons."}, "notes": ["A Bader charge is not an oxidation state: in a salt it's usually smaller, and in an alloy it also counts how the atoms share the space.", "Our own script averages the atoms' charges, and gives any maximum of the density on a bond between two like atoms of a non-metal or metalloid to those atoms.", "Electrons between the atoms, as in an electride, count as an atom's unless the density has a maximum there.", "The values leave out spin–orbit coupling."], "values": {"mean_charges_e": {"Y": 1.5, "Mg": 1.36, "Au": -3.34, "Al": -2.62}, "mean_basin_volumes_Å3": {"Y": 18.5, "Mg": 8.2, "Au": 46.4, "Al": 41.6}}, "structure": {"cell": {"a": 7.423, "c": 4.395}, "sites": [["Y", "3f", 0.4137, 0, 0], ["Mg", "3g", 0.7595, 0, 0.5], ["Au", "1a", 0, 0, 0], ["Al", "2d", "1/3", "2/3", 0.5]], "relaxed_in": "r²SCAN", "starting_structure": "a calculated one from the Open Quantum Materials Database"}, "ground_state": {"method": "r²SCAN", "program": "our DFT code", "energy_above_hull_meV_per_atom": 0, "magnetic_order": "none"}, "run_times": {"this_property": ["Our DFT code, r²SCAN single point with Bader charges (9 atoms, 539 k-points): 25 s on 4 vCPUs (AMD EPYC)."]}}